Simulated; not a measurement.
{"formula": "Sr3Ag8In3", "space_group": "C2/m", "property": "orbital make-up of the electronic states", "method": {"name": "r²SCAN, with Löwdin's projections of the states", "program": "our DFT code", "known_error": "In our tests on 61 crystals, our DFT code and VASP agreed within 0.05 eV on a centre and 1 point on a share nine times in ten, but another choice of orbitals often changes a share by 10 to 60% of itself, and typically moves a centre by 0.1 eV, or by 0.3 for an early metal's d and 0.7 for a metal's p."}, "notes": ["Our DFT code projects the states on free atoms' orbitals, made orthogonal by Löwdin's method, and our own script averages over energy, so counts and shares are approximate.", "A shell's centre is the mean energy of the middle 80% of its filled states, over all its element's atoms, and its marks are the means around their 10% and 90% points. Its count includes its share of the bonds, so a formally empty shell has one too.", "Energies are from the Fermi level, and states are counted down to −12 eV, or −17 for In 5s and In 5p. A shell may have gaps between its marks, so its centre is a mean and needn't be a level. Weight in a distant band can pull a mark far out, and the centre too.", "Densities of states are of both spins, and are converged to about 5%, except beside narrow peaks and in dips. Those at the Fermi level are averaged over about 0.1 eV, so beside a steep edge they take in its tail.", "The rest of the states lies in shells that aren't named, such as most elements' outer s, or in no orbital, as between the atoms. Most metals' empty p shells aren't projected on, so their neighbours' counts and shares take in part of that weight.", "The empty d shell of Sr is projected on for the shares, and not for the counts.", "The d shell of Sr is wide enough to take in part of the neighbours' states, so its weight at the Fermi level can be too high.", "These states are calculated without spin–orbit coupling, which would split In 5p."], "structure": {"cell": {"a": 16.923, "b": 4.766, "c": 9.899, "beta": 123.62}, "sites": [["Sr", "2a", 0, 0, 0], ["Sr", "4i", 0.306, 0, 0.3217], ["Ag", "4i", 0.125, 0, 0.8388], ["Ag", "4i", 0.1271, 0, 0.401], ["Ag", "4i", 0.3318, 0, 0.6962], ["Ag", "4i", 0.4983, 0, 0.2968], ["In", "2c", 0, 0, 0.5], ["In", "4i", 0.3252, 0, 0.9772]], "relaxed_in": "r²SCAN", "starting_structure": "a calculated one from the Alexandria database"}, "values": {"filled_shells": {"Ag 4d": {"electrons_per_atom": 9.9, "centre_eV": -4.95, "lower_mark_eV": -5.8, "upper_mark_eV": -4.0}, "In 5s": {"electrons_per_atom": 1.5, "centre_eV": -5.55, "lower_mark_eV": -7.5, "upper_mark_eV": -1.5}, "In 5p": {"electrons_per_atom": 2.7, "centre_eV": -2.2, "lower_mark_eV": -5.4, "upper_mark_eV": -0.3}}, "states_at_the_fermi_level_per_eV_per_atom": 0.42, "mean_states_per_eV_per_atom_in_ranges_from_the_fermi_level": {"−1.5 to 0 eV": 0.37, "−0.3 to 0 eV": 0.43, "0 to 0.3 eV": 0.44, "0 to 1.5 eV": 0.41}, "shares_at_the_fermi_level_percent": {"In 5p": 39, "Sr 4d": 26, "Ag 4d": 6, "In 5s": 3, "the rest": 25}, "states_at_the_fermi_level_per_eV_per_atom_of_its_element": {"Sr 4d": 0.51, "Ag 4d": 0.047, "In 5s": 0.061, "In 5p": 0.76}}, "ground_state": {"method": "r²SCAN", "program": "our DFT code", "energy_above_hull_meV_per_atom": 30, "magnetic_order": "none"}, "notes_on_the_results": {"notes": ["Within 1.5 eV of the Fermi level the density of states, per eV and atom and averaged over about 0.1 eV, is highest (0.45) at +0.20 eV. Within 1.5 eV of the Fermi level it is lowest (0.29) at the lower end of that range."]}, "run_times": {"this_property": ["Our DFT code, r²SCAN single point with density of states, 2 runs (14 atoms, 8×8×8 k-mesh, 15×15×15 k-mesh for the density of states): 2.7 to 19 min each on 16 vCPUs (AMD EPYC).", "Of these, the runs added for the analysis of the shells (methods run: r²SCAN) used 5.1 vCPU-hours.", "Of these, the runs added for the analysis of the Fermi level (methods run: r²SCAN) used 44 vCPU-minutes.", "A calculation may also rest on runs that weren't added for it."]}}